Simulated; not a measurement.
{"step": "ScI* + H* → Sc* + HI*", "face": "Al₃Sc(111)", "about": "Part of a network of reactions for the thermal atomic layer deposition of Al3Sc on itself. The slab was cut from the crystal at rev-vdW-DF2's lattice (a = 4.094 Å), and is 7.3 Å thick, with its lowest 50% of atoms held and Al and Sc outermost. In rev-vdW-DF2 it had the lowest surface energy of 9 endings of 5 low-index faces that aren't polar, each in its smallest cell, at chemical potentials midway between those of the film's equilibria with its two neighbouring solids. In rev-vdW-DF2's tests of this slab with Cl, CO and an adatom, a finer k-mesh than the energies' moved an energy of adsorption by up to 0.03 eV (2.3%), a wider cell (where the site was the same) by 0.04 eV (2.8%), and more held layers by 0.11 eV (7.6%), where the percentages are of those energies' mean size.", "method": "Plane-wave PAW DFT in our DFT code. rev-vdW-DF2 made the structures and vibrations, from starts that learned potentials proposed, and r²SCAN+rVV10, optB88-vdW and RPBE are single points on those structures. optB88-vdW is close kin to rev-vdW-DF2, so their agreement shows little, and RPBE has no dispersion, so it binds large fragments too weakly. A star marks what is adsorbed. Each fragment is alone in its cell on a clean face, where a film that grows is crowded and rough. Energies are electronic, with no zero-point energy unless they say so. The slab is Al48Sc16, with its lowest 32 atoms held, in a cell of 1.16 nm² by 25 Å, with a dipole correction. Its k-mesh is 2×2 shifted for structures and 3×3 shifted for energies, which are extrapolated from a Gaussian smearing of 0.2 eV. Each energy had a search for lower electronic states. rev-vdW-DF2's also tested for a magnet, and the other methods have spin only where it found one. Wavenumbers are with the slab held still, so by the reduced mass the stretch of a bond to one of its atoms is too low, by up to about half where that atom is much the lighter. Reactants and products are each at their lowest found, and apart, from runs that aren't among those timed here. Atoms count as bonded within 1.22 times the sum of their covalent radii plus 0.1 Å, and hollows of different stacking aren't told apart.", "search": "The learned potential PET-MAD began 36 scans and 80 guesses with the bonds half made, and refined the lowest. DFT tried 1 of the lowest paths, and a lower one may exist. Moves between sites and conformers are taken to be faster than the step. One calculator jumped between all these structures, which is the likely cause of any warning on its trajectory's energy.", "known_errors": ["Against 15 barriers of small molecules on Ru, Rh, Ir and NiAl, derived from measurements (three are those of functionals that match molecular beams, one of them RPBE), the mean absolute error was 0.41 eV (46% of the mean size) in rev-vdW-DF2, 0.50 (55%) in r²SCAN+rVV10, 0.35 (39%) in optB88-vdW and 0.16 (18%) in RPBE. On average rev-vdW-DF2 put the 7 from the gas 0.56 eV (77%) too low, the 5 splittings on the surface 0.29 eV (31%) too low and the 3 recombinations 0.28 eV (22%) too high. In rev-vdW-DF2, 29 differences between them of over 0.2 eV (0.87 on average) were 58% off, and 86% had the right sign. So rev-vdW-DF2 missed our pass mark (0.2 eV and 25%, with differences under 50% off and 85% right in sign). RPBE met it. Trends between faces are barely tested. No measured case had a halogen, a precursor or a large ligand, or was on Mo or a silicide.", "In all 26 whole reactions that were checked against tabulated enthalpies (of metal halides, carbonyls and RuO₄), all four methods put the way from the gaseous precursor to the film too far uphill, by a mean 1.6 to 1.9 eV a molecule (47% to 57% of the mean size). Their spread doesn't show this error, and how it's shared among the steps is unknown.", "A random 162 steps were searched again on PET-MAD alone, about three times as hard and from another seed. In rev-vdW-DF2 its top was over 0.1 eV lower (about 14% of a typical barrier) in 24, and that much higher in 11. Only 10 of the lower ones were converged saddles that lead to the products, and those were at most 0.5 eV lower.", "As a test of the program alone, VASP made r²SCAN+rVV10 single points on the same structures for 1099 steps of smaller fragments without spin. Its barriers differed from our DFT code's by a mean 0.004 eV (0.6% of their mean size), and by at most 0.03."], "outcome": "On the lowest proposed path DFT found no saddle, and its products relaxed straight back to the reactants. The path may rise further, so the barrier is a lower bound for it. The top is no stationary point: DFT relaxed it with its reacting coordinates held where PET-MAD's path was highest, and with springs on any other bond within the adsorbate that was about to part.", "top_above_the_reactants_eV": {"rev-vdW-DF2": 2.52, "r²SCAN+rVV10": 2.74, "optB88-vdW": 2.58, "RPBE": 2.48, "range": "0.26 eV, 10% of their mean size (0.22 eV without RPBE)"}, "reaction_energy_eV": {"rev-vdW-DF2": 2.66, "r²SCAN+rVV10": 2.92, "optB88-vdW": 2.73, "RPBE": 2.6, "range": "0.32 eV, 12% of their mean size (0.26 eV without RPBE)", "signs": "agree"}, "rates": {"about": "By transition-state theory, at kT/h over the highest in free energy of the top and the two sides, with no tunnelling, diffusion or count of equivalent paths. Where two fragments meet, a constant is per site, and is to be multiplied by both coverages. The adsorbate's atoms vibrate harmonically on a rigid slab, with imaginary modes and those under 50 cm⁻¹ raised to that, which understates the entropy of what is loosely bound.", "°C": [200, 300, 400], "forward": {"rev-vdW-DF2_zero_point_change_to_the_top_eV": -0.06, "rev-vdW-DF2_prefactor_over_the_top_at_300_°C_per_s": "2.4e+13", "log10_rate_constant_per_s": {"rev-vdW-DF2": [-14.5, -9.4, -5.8], "r²SCAN+rVV10": [-17.3, -11.7, -7.8], "optB88-vdW": [-15.1, -9.9, -6.3], "RPBE": [-13.8, -8.8, -5.3], "range": [3.5, 2.9, 2.5], "range_without_RPBE": [2.8, 2.3, 2.0]}}, "backward": "In every method its free energy only falls, so it's at the theory's ceiling of kT/h, about 1e13 per s."}, "in_rev-vdW-DF2": {"apart": {"ScI*": "Sc to 3 Al and 1 Sc; I to 1 Sc", "H*": "H to 2 Al and 1 Sc", "Sc*": "Sc to 3 Al", "HI*": "I to 1 Sc"}, "along_the_path": {"before": {"eV_against_the_top_on_the_structures_mesh": -2.45, "parting_Sc1–I2_Å": 2.77, "forming_I2–H3_Å": 3.25, "bonded": "Sc to 3 Al and 1 Sc; I to 1 Sc; H to 2 Al and 1 Sc"}, "top": {"eV_against_the_top_on_the_structures_mesh": 0.0, "parting_Sc1–I2_Å": 4.85, "forming_I2–H3_Å": 1.74, "bonded": "Sc to 3 Al; I to 1 Sc; H to 1 Sc"}}, "at_the_top": {"bonds_to_the_slab_Å": {"Sc1–Al(s)": [2.66, 2.77, 2.77], "I2–Sc(s)": [3.15], "H3–Sc(s)": [2.22]}, "own_bonds_Å": {"I2–H3": 1.74}, "bader_charge_e": 0.31, "bader_charges_e": {"Sc1": 0.9, "I2": -0.27, "H3": -0.31}, "work_function_eV": {"clean": 4.43, "with_it": 3.88}, "d_band_centre_of_the_bonded_atoms_when_clean_eV": 1.95, "largest_move_of_a_slab_atom_Å": 0.35, "wavenumbers_cm-1": "384i 33i 29 52 111 122 215 539 1182", "structure_Å": "Sc1 0.00 0.00 1.87; I2 4.13 -2.28 2.99; H3 3.99 -3.24 1.55; Al(s) 0.30 -1.96 -0.06; Al(s) -1.39 0.81 -0.25; Al(s) 1.85 0.74 -0.06; Sc(s) 3.20 -1.85 0.01"}}, "notes": ["In rev-vdW-DF2, r²SCAN+rVV10, optB88-vdW, RPBE the top lies below the reactants or the products, so the barrier is only the rise to the higher of those."], "run_times": ["a search for a fragment's poses with the learned potential PET-MAD (66 atoms): 146 s on 16 vCPUs (AMD EPYC).", "a search for a step's saddles with the learned potential PET-MAD (67 atoms): 1,863 s on 16 vCPUs (AMD EPYC).", "rev-vdW-DF2 search for a saddle and its ends in our DFT code, with the learned potential PET-MAD choosing the steps (67 atoms): 429 s on 16 vCPUs (AMD EPYC).", "rev-vdW-DF2 relaxation of a slab in our DFT code (64 atoms): 17 s on 16 vCPUs (AMD EPYC).", "rev-vdW-DF2 single point on a slab in our DFT code, with a search for lower electronic states, 3 runs (64 to 67 atoms): 14 to 189 s each on 16 vCPUs (AMD EPYC).", "r²SCAN+rVV10 single point on a slab in our DFT code, with a search for lower electronic states, 2 runs (64 to 67 atoms): 59 to 118 s each on 16 vCPUs (AMD EPYC).", "optB88-vdW single point on a slab in our DFT code, with a search for lower electronic states, 2 runs (64 to 67 atoms): 23 to 40 s each on 16 vCPUs (AMD EPYC).", "RPBE single point on a slab in our DFT code, with a search for lower electronic states, 2 runs (64 to 67 atoms): 12 to 29 s each on 16 vCPUs (AMD EPYC).", "rev-vdW-DF2 force constants of an adsorbate by finite differences in our DFT code (67 atoms): 193 s on 16 vCPUs (AMD EPYC)."]}